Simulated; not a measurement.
{"formula": "CuO", "space_group": "P4_2/mmc", "property": "lattice thermal conductivity", "of": {"temperature_K": 300}, "method": {"name": "the phonons' Boltzmann equation by relaxation times, with three-phonon and isotope scattering but none by spins, and wave-like tunnelling between branches, on forces from r²SCAN", "program": "The DFT code and phono3py 4.13, with our own scripts for the force constants", "known_error": "In our tests near 300 K, some in PBEsol, crystals that were too anharmonic for this method or had imaginary modes came out at 0.3 to 4 times the measured value."}, "notes": ["The remaining notes are on the crystal's structure and ground state.", "A real form can lie above another if it is made at high pressure or temperature. DFT can also misrank two forms, as r²SCAN puts rutile above anatase, and hcp Co above bcc.", "r²SCAN binds monovalent Cu in oxides too weakly against divalent Cu and the metal, by about 0.1 eV for each Cu atom in our test against measurement. So it makes Cu₂O unstable against CuO and Cu, though the real one is stable.", "r²SCAN can choose the wrong magnetic order, or give one to a crystal that really has none."], "caution": "Some of these results are doubtful; see the notes after them.", "structure": {"cell": {"a": 2.894, "c": 5.141}, "sites": [["Cu", "2c", 0, 0.5, 0], ["O", "2e", 0, 0, 0.25]], "relaxed_in": "r²SCAN", "starting_structure": "a measured one from the Crystallography Open Database"}, "values": {"conductivity_W_per_m_K": null}, "ground_state": {"method": "r²SCAN", "program": "dft", "energy_above_hull_meV_per_atom": 9, "magnetic_order": "antiferromagnetic"}, "notes_on_the_results": {"notes": ["The conductivity isn't settled, since the fitted force constants give imaginary phonons, among them one of 6i cm⁻¹ at Z (in the Brillouin zone of P4_2/mmc), with 67% of its kinetic energy on Cu and 33% on O, which may be the fit's error or a real instability.", "With the imaginary modes simply left out, phono3py gives 27 W/(m K) at 300 K, as a mean over directions, with principal values from 12 to 34. That is by relaxation times and tunnelling, and without four-phonon scattering. It may be far off, and counts as no value. In our test in DFT, five real crystals with modes of up to 110i cm⁻¹ came out at 0.3 to 1.9 times their measured conductivities.", "Heat that the spins carry is left out, and so is their scattering of phonons.", "A separate calculation of its harmonic spectrum, by frozen waves, found no imaginary mode at its own wavevectors.", "The remaining notes are on the crystal's structure and ground state.", "Its volume ends 6% larger than in the measured structure from which it began, which is beyond the usual error.", "The crystal's relaxation began in space group C2/c with 4 atoms in the primitive cell, and ended within 0.03 Å of the higher symmetry of space group P4_2/mmc.", "The crystal lies 9 meV per atom above another structure of this formula, one from the Materials Project in space group C2/c. That structure was calculated in its measured magnetic order, which our search of orders doesn't reach.", "Without a U, the gap in r²SCAN of a compound with moments on an open d shell can be several times too narrow."]}, "run_times": {"this_property": ["Drawing of randomly displaced supercells: 1 s on 4 vCPUs (AMD EPYC).", "r²SCAN single point, 54 runs (spin-polarised): from 25 s (32 atoms, 18 k-points) to 5.7 min (40 atoms, 48 k-points) on 16 vCPUs, summing to 65 min.", "r²SCAN single point, 20 runs (spin-polarised): from 50 s (24 atoms, 18 k-points) to 2.6 min (32 atoms, 12 k-points) on 4 vCPUs, summing to 33 min.", "PBEsol+U single point, 5 runs (8 atoms, spin-polarised): from 3 s (60 k-points, light settings) to 26 s (480 k-points) on 4 vCPUs (AMD EPYC), summing to 48 s.", "PBEsol+U search for the lowest filling of the orbitals, 2 runs (8 atoms, 32 k-points, spin-polarised, light settings): 2 to 3 s each on 4 vCPUs (AMD EPYC).", "PBEsol+U relaxation, 2 runs (8 atoms, spin-polarised): 14 s (480 k-points, 2 steps) and 26 s (200 k-points, 8 steps) on 16 vCPUs (AMD EPYC).", "PBEsol+U single point with band energies (8 atoms, 480 k-points, bands at 350 k-points, spin-polarised): 27 s on 16 vCPUs (Intel Xeon).", "PBEsol+U single point with band energies (8 atoms, 480 k-points, bands at 34 k-points, spin-polarised): 30 s on 4 vCPUs (AMD EPYC).", "PBEsol+U DFPT permittivity and Born charges with their ground state (8 atoms, 243 k-points, 400-point k-mesh for the field's response in a reduced basis, spin-polarised): 1.8 min on 16 vCPUs (AMD EPYC).", "phono3py, harmonic phonons, after a fit of force constants to given forces (4 atoms, 3,971 q-points): 9 s on 16 vCPUs (AMD EPYC).", "phono3py, phonon Boltzmann transport by relaxation times with three-phonon scattering, after a fit of force constants to given forces (4 atoms, 3,971 q-points): 68 s on 16 vCPUs (AMD EPYC).", "Together these used 21 vCPU-hours."]}}